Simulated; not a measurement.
{"formula": "Rb2WBr4Cl2", "space_group": "C2/m", "property": "refractive index and optical absorption", "method": {"name": "r²SCAN+U+rVV10 by independent particles, moved to HSE06's gap, without excitons, local fields, phonons or spin–orbit coupling", "program": "dft", "known_error": "We have no test on magnets, and in our tests on 54 other crystals with direct gaps over 1.2 eV, it missed the refractive index measured below the gap by 3% on average."}, "notes": ["In a magnet one shift for all transitions is crude, and those within an ion's own shell, which colour many such crystals, are missing. If p, d or f levels of W form a band edge, spin–orbit coupling mixes them, which can brighten a weak or forbidden transition, though not one that parity forbids, and can shrink the spread between polarisations.", "Spin–orbit coupling, which is left out, may change the gap and this spectrum.", "The onsets share the error of HSE06's gap. In our one test on a magnet of a 4d or 5d metal HSE06's gap was about 2 eV wider than the measured one, and in 44 magnetic insulators of 3d metals it missed by 0.7 eV on average.", "The remaining notes are on the crystal's structure and ground state.", "The magnetic orders were compared without spin–orbit coupling, which is strong on W, and can change which is lowest.", "r²SCAN+U+rVV10 can choose the wrong magnetic order, or give one to a crystal that really has none."], "caution": "Some of these results are doubtful; see the notes after them.", "values": {"refractive_index_at_long_wavelengths": 2.0, "electronic_permittivity": 3.99, "refractive_index_at_589_nm": 2.16, "refractive_index_at_589_nm_by_polarisation": {"at 23° from a": 2.11, "at 21° from b": 2.16, "at 11° from c": 2.21}, "birefringence_at_long_wavelengths": 0.025, "birefringence_at_589_nm": 0.102, "abbe_number": null, "onset_of_direct_absorption_at_1_per_μm_eV": 1.53, "onset_above_band_gap_eV": 0.33, "onset_of_direct_absorption_at_10_per_μm_eV": 3.35, "direct_absorption_at_589_nm_per_μm": 0.26, "efficiency_of_an_ideal_solar_cell_0.5_μm_thick_by_direct_absorption_percent": 17.8}, "structure": {"cell": {"a": 12.403, "b": 7.314, "c": 6.109, "beta": 97.67}, "sites": [["Rb", "4i", 0.3458, 0, 0.2283], ["W", "2a", 0, 0, 0], ["Br", "8j", 0.0976, 0.2484, 0.2501], ["Cl", "4i", 0.1466, 0, 0.789]], "relaxed_in": "r²SCAN+U+rVV10 (U = 3 eV on W)", "starting_structure": "a calculated one from the Alexandria database"}, "ground_state": {"method": "r²SCAN+U+rVV10", "program": "dft", "energy_above_hull_meV_per_atom": 24, "magnetic_order": "antiferromagnetic"}, "notes_on_the_results": {"notes": ["Every transition is moved down by 0.18 eV, which makes the least direct gap 1.30 eV, as in HSE06. The band gap in HSE06 is 1.20 eV, and without phonons nothing is absorbed between the two.", "The transition across r²SCAN+U+rVV10's least direct gap is forbidden or nearly so: its Kane energy 2|p|²/m is under 0.01 eV. The first transition at that point whose mean Kane energy is 1 eV or more lies 2.12 eV higher.", "Some polarisation reaches 1 per μm at 1.36 eV, but from 1.89 to 2.18 eV none does, and only at 2.33 eV do they all. The first polarisation lies at 31° from a and the last nearly perpendicular to the bc plane, 29° apart. In between, the strongest absorption falls back to 0.17 per μm, at 1.94 eV.", "Up to 8 eV, the mean ε₂, smoothed by 0.1 eV, has 5 peaks, of which the lowest in energy and the most prominent are 0.29 at 1.6 eV, 1.6 at 3.4 eV, 2.8 at 5.3 eV and 2.8 at 6.5 eV.", "Light of 589 nm lies above the direct gap, so the index there is the real part of a complex one, which we haven't tested and which can change fast with the wavelength. The mean index rises by 0.0840 from 656 to 486 nm, for an Abbe number of 13.9, which doesn't count, since the crystal absorbs at or near those wavelengths.", "Sunlight (AM1.5G) offers 40.2 mA/cm² above the band gap of 1.20 eV, of which a film 500 nm thick on a mirror, with no reflection at its front, absorbs 21.8 by direct transitions. With only the radiative loss of a perfect absorber with that gap, a film's efficiency would be 17.8%.", "A weaker band lies below the main absorption, and the onset at 1 per μm may be either's.", "The remaining notes are on the crystal's structure and ground state.", "The gap in r²SCAN+U+rVV10 may be too narrow, but a U on Mo or W can also open a gap in a crystal that is really a metal."]}, "run_times": {"this_property": ["HSE06 single point with band energies, 2 runs (18 atoms, 18 k-points, bands at 6 k-points, spin-polarised): 30 to 56 s each on 32 vCPUs.", "PBEsol+U single point, 2 runs (18 atoms, 6 k-points, spin-polarised): 10 s each on 4 vCPUs (Intel Xeon).", "PBEsol+U search for the lowest filling of the orbitals (18 atoms, 6 k-points, spin-polarised, light settings): 83 s on 4 vCPUs (Intel Xeon).", "r²SCAN+U+rVV10 single point with independent-particle optics (18 atoms, 108 k-points, 180 bands, k·p interpolation between the k-points, spin-polarised): 93 s on 16 vCPUs (AMD EPYC).", "r²SCAN+U+rVV10 single point with independent-particle optics (18 atoms, 108 k-points, 1 k-point for the optics, 39 empty bands, spin-polarised): 64 s on 16 vCPUs (AMD EPYC).", "Together these used 95 vCPU-minutes."]}}